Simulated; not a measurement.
{"formula": "BaMnO2Br", "space_group": "Cmcm", "property": "altermagnetism and spin splitting", "method": {"name": "r²SCAN+U (U = 1.7 eV on Mn)", "program": "dft", "known_error": "Its classing of a given order agreed with a second analysis for all 137 antiferromagnets in our tests, so it is as sure as the calculated order and structure."}, "notes": ["These values belong to the calculated collinear order, which may well not be the real one, and another order would have others.", "The remaining notes are on the crystal's structure and ground state.", "In our tests on oxides, the gap in r²SCAN with a U missed measured ones by 0.5 eV on average, and was about as often too wide as too narrow.", "r²SCAN+U can choose the wrong magnetic order, or give one to a crystal that really has none."], "values": {"is_altermagnet": false, "largest_spin_moment_within_a_sphere_μB": 3.23}, "structure": {"cell": {"a": 6.019, "b": 13.29, "c": 5.529}, "sites": [["Ba", "4c", 0, 0.1175, 0.25], ["Mn", "4c", 0, 0.4948, 0.25], ["O", "8e", 0.286, 0, 0], ["Br", "4c", 0, 0.7359, 0.25]], "relaxed_in": "r²SCAN+U (U = 1.7 eV on Mn)", "starting_structure": "a calculated one from the Alexandria database"}, "ground_state": {"method": "r²SCAN+U", "program": "dft", "energy_above_hull_meV_per_atom": 0, "magnetic_order": "antiferromagnetic"}, "notes_on_the_results": {"notes": ["In the calculated order, spins are opposed in all of the Mn–Mn pairs at 2.77 Å. The real crystal's pattern can be another.", "It isn't an altermagnet, since an inversion takes one spin's atoms to the other's, which makes the two spins' bands the same at every k-point. None of the orders that were searched is one."]}}